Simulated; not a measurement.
{"series": "Guests making the same hops into vacancies of amorphous Ta₅₀Si₂₀N₃₀, in which only the guest changes", "guest": "Rh", "host": "amorphous Ta₅₀Si₂₀N₃₀", "what": "One Rh atom on a site of Ta, hopping into a vacancy of that site's element beside it. A real glass needn't diffuse by vacancies, which can close up, above all when it's warm.", "method": "Plane-wave PAW DFT in our DFT code, in neutral cells at the host's own lattice, with a Gaussian smearing of 0.1 eV and no vibrational terms. r²SCAN relaxed the atoms to about 0.025 eV/Å, and ran climbing-image elastic bands to 0.06, at the one k-point (¼, ¼, ¼) and without the program's default test that a top has only one unstable direction. Its energies are single points with a search for lower electronic states, on a shifted 2×2×2 mesh, with a smooth cutoff centred on 510 eV, and are extrapolated to no smearing. PBEsol and RPBE have the same structures, scaled to the host's volume in that functional, with no relaxation or search of their own, so a very low barrier can come out negative. They start from r²SCAN's state, or for a foreign guest from V to Ni afresh, with a moment on it.", "search": "The learned potential PET-MAD-S 1.6 tried 24 random vacancies, each with up to three of its nearest like atoms. 23 stayed open at both ends of a hop with a barrier, and each took its easiest such hop. r²SCAN ran 12 of them for the host's own atom, and these are among those that it confirmed. So they aren't a fair sample of all its sites, and probably favour that atom over a guest. A guest starts from that atom's band. The potential also relaxed three bowed paths for it, and r²SCAN ran the lowest that went another way, if that was about as low. Other neighbours' hops, and the vacancy's way back round the guest, weren't tried.", "definitions": "The substitution energy is that of exchanging a host atom for the guest, with both elements as reservoirs. It and the binding count from any lower state to which the host relaxed once its atom was put back (host_settled_by_eV). A vacancy's formation energy is against its own element too. The binding is positive where the guest makes the vacancy cheaper to form. The barrier is the path's top over its start. The activation over the host's own atom is the guest's barrier, less that atom's on the same hop and less the binding. An element's reference is its crystal, relaxed in each functional: face-centred cubic Rh; body-centred cubic Ta. A rate is (kT/h) exp(−barrier/kT), with that prefactor assumed, for a guest that is already at the start. It ignores the hop back, and so is no rate of diffusion. Neighbours lie within 0.45 Å of the sum of the two covalent radii. Charges and volumes are Bader's, and are null where the program warned of unstable basins at or beside the guest, and for Be, whose charges proved erratic. Moments are Hirshfeld's, and in a host that is otherwise no magnet a small one on the cell alone may be an artefact. atoms_near lists those within 3.6 Å of the guest, by their x, y and z from it in Å. band is at the one k-point, and gives each image's distance of the guest from its start in Å, and its energy in eV. Of the other bands, an unfinished one was usually stopped as too high, so its top is no saddle, and one to no well ends under 0.05 eV below its top. band's_warnings are the program's own codes. estimated_change_at_a_relaxed_volume_eV comes from the pressures and the bulk modulus, and isn't included in any value.", "lab_check": "This sort of host hasn't been checked. In metallic glasses, changes between guests in the main method's mean activation over the host's own atom missed those in measured activation energies of diffusion by 105% of their size.", "known_errors": "Sites differ, and one guest's barriers in one host scatter by a median 60% of their mean. A missed path leaves a barrier too high. Twice as many bowed paths from another seed moved 48 barriers by a mean of 0.000 eV (0.0% of their mean size). Going from the one k-point to the mesh moved 1309 barriers of voids and vacancies by a mean of 0.05 eV (5% of their mean size), and a 3×3×3 mesh then moved 16 voids' barriers by a mean of 0.02 eV (1% of their mean size). VASP's r²SCAN, on the same structures, differed from 23 barriers by a mean of 0.005 eV (0.5% of their mean size). The test of a top's order left 13 voids' barriers unchanged, 12 of them in metallic glasses. Three more, in trial cells of nitrides, gave no comparison, as the repeat found a lower start. No larger cell was tried.", "the_host": {"cells": "3 periodic cells with no surface, chosen from four or five for a low energy and no strong Bragg peak, though so small a cell can be partly ordered or demixed. Learned potentials quenched them from the melt (NEP89, under 1 GPa, at about 9, 30 and 100 K/ps), with springs to keep hot anions from pairing. The learned PET-MAD-S 1.6 annealed each briefly and kept whichever of 750 or more local disturbances, swaps of unlike atoms among them, lowered it, and r²SCAN relaxed it to about zero stress. Such a glass can still settle further, and a deposited film can be more porous, less pure or crystalline.", "atoms_in_a_cell": {"N": 33, "Si": 22, "Ta": 55}, "in_r²SCAN_without_spin": {"density_g_cm3": 12.28, "one_cell's_rough_bulk_modulus_GPa": 220, "states_at_the_Fermi_level_per_eV_and_atom": 0.37, "mean_Bader_charges_e": {"N": -1.72, "Si": -0.85, "Ta": 1.37}}}, "over_the_hops": {"on_Ta_sites": {"substitution_energy_eV": {"count": 4, "mean": {"r²SCAN": 0.63, "PBEsol": 0.78, "RPBE": 0.52}, "r²SCAN's_range": [0.23, 0.85], "r²SCAN's_standard_error": 0.14, "methods'_agreement_beyond_0.05_eV": {"on_each_member's_sign": {"agree": 4, "disagree": 0}, "on_each_pair's_order": {"agree": 5, "disagree": 0, "too_close_to_tell": 1}}}, "binding_to_the_vacancy_eV": {"count": 4, "mean": {"r²SCAN": 0.06, "PBEsol": 0.03, "RPBE": 0.07}, "r²SCAN's_range": [-0.19, 0.35], "r²SCAN's_standard_error": 0.12, "methods'_agreement_beyond_0.05_eV": {"on_each_member's_sign": {"agree": 3, "disagree": 0, "too_close_to_tell": 1}, "on_each_pair's_order": {"agree": 6, "disagree": 0}}}, "barrier_eV": {"count": 4, "mean": {"r²SCAN": 0.99, "PBEsol": 1.0, "RPBE": 0.92}, "r²SCAN's_range": [0.55, 1.87], "r²SCAN's_standard_error": 0.3, "methods'_agreement_beyond_0.05_eV": {"on_each_member's_sign": {"agree": 4, "disagree": 0}, "on_each_pair's_order": {"agree": 5, "disagree": 0, "too_close_to_tell": 1}}}, "activation_over_the_host's_own_atom_eV": {"count": 4, "mean": {"r²SCAN": -0.83, "PBEsol": -0.76, "RPBE": -0.76}, "r²SCAN's_range": [-1.75, -0.16], "r²SCAN's_standard_error": 0.34, "methods'_agreement_beyond_0.05_eV": {"on_each_member's_sign": {"agree": 3, "disagree": 0, "too_close_to_tell": 1}, "on_each_pair's_order": {"agree": 6, "disagree": 0}}}}}, "hops": [{"hop": 1, "cell": 1, "between_sites_of": "Ta", "barrier_eV": {"r²SCAN": 0.83, "PBEsol": 0.75, "RPBE": 0.75}, "end_over_start_eV": {"r²SCAN": 0.49, "PBEsol": 0.45, "RPBE": 0.46}, "substitution_energy_eV": {"r²SCAN": 0.85, "PBEsol": 0.96, "RPBE": 0.73}, "binding_to_the_vacancy_eV": {"r²SCAN": -0.06, "PBEsol": 0.0, "RPBE": 0.01}, "activation_over_the_host's_own_atom_eV": {"r²SCAN": -0.94, "PBEsol": -0.9, "RPBE": -0.87}, "barrier_of_the_host's_own_atom_eV": {"r²SCAN": 1.83, "PBEsol": 1.65, "RPBE": 1.61}, "vacancy's_formation_energy_with_no_guest_eV": {"r²SCAN": 1.97, "PBEsol": 2.22, "RPBE": 1.62}, "log10_of_the_hop's_rate_per_s": {"100 °C": {"PBEsol": 2.8, "RPBE": 2.8}, "400 °C": {"r²SCAN": 6.9, "PBEsol": 7.5, "RPBE": 7.6, "spread": 0.7}}, "in_r²SCAN": {"with_no_vacancy": {"distance_from_the_site_Å": 0.6, "neighbours": {"N": {"count": 1, "shortest_Å": 2.14, "mean_Å": 2.14}, "Si": {"count": 2, "shortest_Å": 2.3, "mean_Å": 2.3}, "Ta": {"count": 7, "shortest_Å": 2.72, "mean_Å": 3.12}}, "charge_e": -0.99, "volume_Å³": 19.2, "moment_μB": 0.0}, "at_the_start": {"neighbours": {"N": {"count": 1, "shortest_Å": 2.1, "mean_Å": 2.1}, "Si": {"count": 2, "shortest_Å": 2.27, "mean_Å": 2.32}, "Ta": {"count": 6, "shortest_Å": 2.84, "mean_Å": 3.17}}, "charge_e": -0.74, "volume_Å³": 20.6, "moment_μB": 0.0, "atoms_near": "N -1.23 1.10 -1.30; Si -1.46 -1.70 0.40; Si -0.03 -0.68 2.28; N 1.78 1.98 0.69; Ta -1.85 2.09 0.50; Ta 1.08 -2.83 -0.46; Ta -2.87 -0.03 -1.06; Si 2.95 -0.95 0.03; Ta 0.49 1.99 2.35; Ta -0.28 2.65 -2.21; Ta 3.02 1.46 -0.91"}, "at_the_top": {"neighbours": {"N": {"count": 1, "shortest_Å": 2.24, "mean_Å": 2.24}, "Si": {"count": 2, "shortest_Å": 2.67, "mean_Å": 2.74}, "Ta": {"count": 8, "shortest_Å": 2.62, "mean_Å": 3.15}}, "charge_e": -0.47, "volume_Å³": 19.6, "moment_μB": 0.0, "atoms_near": "N -1.36 1.69 0.54; Ta 2.41 -0.44 -0.91; Si 0.37 0.02 -2.64; Ta 0.94 -2.18 1.37; Si -1.53 -0.91 2.17; N -2.64 -0.69 -0.65; Ta -1.72 -2.43 -0.09; Ta 0.50 -2.43 -2.04; Ta -0.46 3.27 -0.33; Ta -3.20 0.76 0.71; Si -1.11 1.90 -2.60; Si 2.81 -0.31 1.92; Ta -2.07 -0.74 -2.65; Ta 1.43 2.32 -2.22"}, "moving_most_across_the_top": "the guest", "at_the_end": {"neighbours": {"N": {"count": 1, "shortest_Å": 2.43, "mean_Å": 2.43}, "Si": {"count": 1, "shortest_Å": 2.34, "mean_Å": 2.34}, "Ta": {"count": 8, "shortest_Å": 2.57, "mean_Å": 3.08}}, "charge_e": -0.76, "volume_Å³": 20.3, "moment_μB": 0.0}, "jump_Å": 2.65, "neighbours_left_behind": 5, "other_atoms_that_moved_over_1_Å": [], "band": [[0.0, 0.0], [0.5, 0.15], [1.2, 0.4], [1.5, 0.48], [2.0, 0.8], [2.5, 0.62], [2.6, 0.5]], "moved_with_spin": false, "rise_in_the_cell's_pressure_from_start_to_top_GPa": -0.29, "estimated_change_at_a_relaxed_volume_eV": {"barrier": -0.01}}}, {"hop": 2, "cell": 1, "between_sites_of": "Ta", "barrier_eV": {"r²SCAN": 0.55, "PBEsol": 0.65, "RPBE": 0.51}, "end_over_start_eV": {"r²SCAN": 0.05, "PBEsol": 0.17, "RPBE": 0.0}, "substitution_energy_eV": {"r²SCAN": 0.74, "RPBE": 0.61}, "binding_to_the_vacancy_eV": {"r²SCAN": 0.13, "PBEsol": 0.12, "RPBE": 0.12}, "activation_over_the_host's_own_atom_eV": {"r²SCAN": -1.75, "PBEsol": -1.64, "RPBE": -1.57}, "barrier_of_the_host's_own_atom_eV": {"r²SCAN": 2.17, "PBEsol": 2.18, "RPBE": 1.96}, "vacancy's_formation_energy_with_no_guest_eV": {"r²SCAN": 1.05, "PBEsol": 1.35, "RPBE": 0.87}, "log10_of_the_hop's_rate_per_s": {"100 °C": {"r²SCAN": 5.5, "PBEsol": 4.1, "RPBE": 6.0, "spread": 1.9}, "400 °C": {"r²SCAN": 9.0, "PBEsol": 8.3, "RPBE": 9.4, "spread": 1.1}}, "in_r²SCAN": {"with_no_vacancy": {"distance_from_the_site_Å": 0.4, "neighbours": {"N": {"count": 1, "shortest_Å": 2.11, "mean_Å": 2.11}, "Si": {"count": 3, "shortest_Å": 2.41, "mean_Å": 2.48}, "Ta": {"count": 8, "shortest_Å": 2.96, "mean_Å": 3.26}}, "charge_e": -0.56, "volume_Å³": 18.3, "moment_μB": 0.0}, "at_the_start": {"neighbours": {"N": {"count": 2, "shortest_Å": 2.17, "mean_Å": 2.23}, "Si": {"count": 3, "shortest_Å": 2.4, "mean_Å": 2.6}, "Ta": {"count": 6, "shortest_Å": 2.95, "mean_Å": 3.21}}, "charge_e": -0.3, "volume_Å³": 18.8, "moment_μB": 0.0}, "at_the_top": {"neighbours": {"N": {"count": 1, "shortest_Å": 2.16, "mean_Å": 2.16}, "Si": {"count": 4, "shortest_Å": 2.25, "mean_Å": 2.51}, "Ta": {"count": 2, "shortest_Å": 2.85, "mean_Å": 3.06}}, "charge_e": -0.69, "volume_Å³": 21.1, "moment_μB": 0.0, "atoms_near": "N 0.63 1.58 -1.33; Si -1.41 -1.01 1.43; Si 0.35 1.04 2.12; Si -0.11 -2.45 -0.65; Ta -0.18 2.84 0.23; Si -2.46 1.46 -0.31; Ta 1.13 0.45 -3.04; N 2.27 -1.66 1.79; N 0.01 -1.25 -3.31"}, "moving_most_across_the_top": "the guest", "at_the_end": {"neighbours": {"Si": {"count": 4, "shortest_Å": 2.29, "mean_Å": 2.44}, "Ta": {"count": 5, "shortest_Å": 2.71, "mean_Å": 3.19}}, "charge_e": -0.91, "volume_Å³": 19.6, "moment_μB": 0.0}, "jump_Å": 2.96, "neighbours_left_behind": 7, "other_atoms_that_moved_over_1_Å": [], "band": [[0.0, 0.0], [0.3, 0.09], [0.7, 0.4], [1.2], [1.7, 0.44], [2.0, 0.36], [2.6, 0.25], [3.0, 0.12]], "moved_with_spin": false, "rise_in_the_cell's_pressure_from_start_to_top_GPa": 0.42, "estimated_change_at_a_relaxed_volume_eV": {"barrier": 0.01}}}, {"hop": 3, "cell": 2, "between_sites_of": "Ta", "barrier_eV": {"r²SCAN": 0.71, "PBEsol": 0.71, "RPBE": 0.71}, "end_over_start_eV": {"r²SCAN": 0.01, "PBEsol": 0.05, "RPBE": -0.05}, "substitution_energy_eV": {"r²SCAN": 0.69, "PBEsol": 0.84, "RPBE": 0.61}, "binding_to_the_vacancy_eV": {"r²SCAN": -0.19, "PBEsol": -0.28, "RPBE": -0.18}, "activation_over_the_host's_own_atom_eV": {"r²SCAN": -0.49, "PBEsol": -0.47, "RPBE": -0.4}, "barrier_of_the_host's_own_atom_eV": {"r²SCAN": 1.39, "PBEsol": 1.46, "RPBE": 1.3}, "vacancy's_formation_energy_with_no_guest_eV": {"r²SCAN": 1.2, "PBEsol": 1.54, "RPBE": 0.99}, "log10_of_the_hop's_rate_per_s": {"100 °C": {"r²SCAN": 3.2, "PBEsol": 3.3, "RPBE": 3.2, "spread": 0.1}, "400 °C": {"r²SCAN": 7.8, "PBEsol": 7.8, "RPBE": 7.8, "spread": 0.0}}, "in_r²SCAN": {"with_no_vacancy": {"distance_from_the_site_Å": 0.5, "neighbours": {"N": {"count": 2, "shortest_Å": 2.01, "mean_Å": 2.29}, "Si": {"count": 3, "shortest_Å": 2.38, "mean_Å": 2.55}, "Ta": {"count": 7, "shortest_Å": 2.64, "mean_Å": 3.07}}, "charge_e": -0.35, "volume_Å³": 16.3, "moment_μB": 0.0}, "at_the_start": {"neighbours": {"N": {"count": 2, "shortest_Å": 2.1, "mean_Å": 2.11}, "Si": {"count": 3, "shortest_Å": 2.43, "mean_Å": 2.45}, "Ta": {"count": 4, "shortest_Å": 2.79, "mean_Å": 3.21}}, "charge_e": -0.12, "volume_Å³": 17.9, "moment_μB": 0.0, "atoms_near": "N 0.89 -1.81 -0.57; N -0.81 1.73 0.95; Si 0.28 1.04 -2.18; Si 0.79 -0.36 2.30; Si -1.75 -0.15 -1.73; Ta -2.59 0.74 0.74; N 2.92 0.37 -0.70; Ta 2.81 1.11 1.19; Ta -0.40 -2.73 -1.93; Ta 2.69 -1.48 -1.55; N 1.99 2.86 0.36; Ta 0.57 2.88 2.04"}, "at_the_top": {"neighbours": {"N": {"count": 2, "shortest_Å": 2.07, "mean_Å": 2.2}, "Si": {"count": 3, "shortest_Å": 2.25, "mean_Å": 2.56}, "Ta": {"count": 4, "shortest_Å": 2.83, "mean_Å": 3.2}}, "charge_e": -0.3, "volume_Å³": 19.2, "moment_μB": 0.0, "atoms_near": "N 1.10 -1.16 -1.31; Si 1.25 0.36 1.84; N -0.64 2.15 0.59; Si 0.26 -1.86 1.83; Si -1.44 0.30 -2.38; Ta -2.47 1.37 0.15; Ta 1.78 -2.73 -0.23; Ta -1.02 1.41 2.84; Ta -0.26 -2.13 -2.61; Si 0.16 2.06 -2.69; N 3.02 1.02 -1.32; N -1.81 -2.71 -1.31; N -3.52 -0.62 0.18"}, "moving_most_across_the_top": "the guest", "at_the_end": {"neighbours": {"N": {"count": 1, "shortest_Å": 2.08, "mean_Å": 2.08}, "Si": {"count": 3, "shortest_Å": 2.28, "mean_Å": 2.54}, "Ta": {"count": 5, "shortest_Å": 2.91, "mean_Å": 3.21}}, "charge_e": -0.66, "volume_Å³": 20.2, "moment_μB": 0.0}, "jump_Å": 1.67, "neighbours_left_behind": 4, "other_atoms_that_moved_over_1_Å": [], "band": [[0.0, 0.0], [0.0, 0.02], [0.1, 0.07], [0.4, 0.44], [0.9], [1.4, 0.31], [1.7, 0.14]], "moved_with_spin": false, "rise_in_the_cell's_pressure_from_start_to_top_GPa": -0.21, "estimated_change_at_a_relaxed_volume_eV": {"barrier": 0.0}}}, {"hop": 4, "cell": 3, "between_sites_of": "Ta", "barrier_eV": {"r²SCAN": 1.87, "PBEsol": 1.88, "RPBE": 1.69}, "end_over_start_eV": {"r²SCAN": 0.49, "PBEsol": 0.47, "RPBE": 0.48}, "substitution_energy_eV": {"r²SCAN": 0.23, "PBEsol": 0.49, "RPBE": 0.11}, "binding_to_the_vacancy_eV": {"r²SCAN": 0.35, "PBEsol": 0.29, "RPBE": 0.32}, "activation_over_the_host's_own_atom_eV": {"r²SCAN": -0.16, "PBEsol": -0.02, "RPBE": -0.2}, "barrier_of_the_host's_own_atom_eV": {"r²SCAN": 1.68, "PBEsol": 1.61, "RPBE": 1.57}, "log10_of_the_hop's_rate_per_s": {"100 °C": {"r²SCAN": -12.4, "PBEsol": -12.5, "RPBE": -10.0, "spread": 2.5}, "400 °C": {"r²SCAN": -0.8, "PBEsol": -0.9, "RPBE": 0.5, "spread": 1.4}}, "in_r²SCAN": {"with_no_vacancy": {"distance_from_the_site_Å": 0.9, "neighbours": {"N": {"count": 1, "shortest_Å": 2.1, "mean_Å": 2.1}, "Si": {"count": 3, "shortest_Å": 2.38, "mean_Å": 2.46}, "Ta": {"count": 6, "shortest_Å": 2.81, "mean_Å": 2.95}}, "charge_e": -0.78, "volume_Å³": 18.0, "moment_μB": 0.0}, "at_the_start": {"neighbours": {"N": {"count": 1, "shortest_Å": 2.07, "mean_Å": 2.07}, "Si": {"count": 3, "shortest_Å": 2.39, "mean_Å": 2.44}, "Ta": {"count": 5, "shortest_Å": 2.76, "mean_Å": 2.91}}, "charge_e": -0.74, "volume_Å³": 19.1, "moment_μB": 0.0, "atoms_near": "N 1.00 1.21 -1.35; Si -1.76 0.20 -1.61; Si -0.60 -1.93 1.40; Si -2.31 -0.53 0.67; Ta -0.73 -2.42 -1.12; Ta -0.51 2.51 -1.27; Ta 1.95 -1.72 1.29; Ta 2.79 0.52 -0.96; Ta 0.51 0.04 -3.01; Si 1.73 -1.98 -1.61; Si 1.25 0.37 2.81; N 1.66 2.85 1.06"}, "at_the_top": {"neighbours": {"Si": {"count": 3, "shortest_Å": 2.28, "mean_Å": 2.39}, "Ta": {"count": 3, "shortest_Å": 2.68, "mean_Å": 3.05}}, "charge_e": -0.92, "volume_Å³": 21.1, "moment_μB": 0.0, "atoms_near": "Si -1.39 -1.79 -0.24; Si 0.72 -2.28 0.40; Si -0.43 -0.68 -2.32; Ta -0.35 0.10 2.66; N -0.24 1.95 1.88; Ta 0.86 1.70 -2.25; N 0.45 3.03 -0.78; N 2.20 0.28 -2.25; Si -2.51 2.16 -0.26; Si 2.77 -0.34 1.96; Ta -3.49 -0.22 -0.25; N 2.89 2.11 0.14"}, "moving_most_across_the_top": "the guest", "at_the_end": {"neighbours": {"N": {"count": 2, "shortest_Å": 2.22, "mean_Å": 2.35}, "Si": {"count": 2, "shortest_Å": 2.29, "mean_Å": 2.3}, "Ta": {"count": 6, "shortest_Å": 2.77, "mean_Å": 2.92}}, "charge_e": -1.1, "volume_Å³": 20.1, "moment_μB": 0.0}, "jump_Å": 3.17, "neighbours_left_behind": 7, "other_atoms_that_moved_over_1_Å": [], "band": [[0.0, 0.0], [0.7, 0.13], [1.3, 0.61], [1.8, 1.83], [2.3, 0.92], [2.4, 0.1], [2.7], [2.8, 0.64], [3.1, 0.52], [3.2, 0.38]], "band's_warnings": ["neb_end_point"], "other_bands'_tops_eV": ["1.83"], "moved_with_spin": false, "rise_in_the_cell's_pressure_from_start_to_top_GPa": 0.28, "estimated_change_at_a_relaxed_volume_eV": {"barrier": 0.0}}}], "run_times": ["r²SCAN relaxations and elastic bands in our DFT code, for a hop into a vacancy, 8 runs (109 atoms): 32 to 70 s each on one H200.", "searches for lower electronic states, and single points in r²SCAN, PBEsol and RPBE, in our DFT code, 15 runs (109 to 110 atoms): 40 to 134 s each on one H200.", "a search for paths on the learned potential PET-MAD-S 1.6, 4 runs (109 atoms): 326 to 621 s each on 4 vCPUs (AMD EPYC, Intel Xeon).", "r²SCAN relaxations in our DFT code, of a guest on the host's site, 4 runs (110 atoms): 264 to 450 s each on 8 vCPUs (AMD EPYC).", "r²SCAN relaxation of an element's crystal in our DFT code, 2 runs (1 atoms): 9 to 11 s each on 8 vCPUs (AMD EPYC).", "PBEsol relaxation of an element's crystal in our DFT code, 2 runs (1 atoms): 7 to 8 s each on 8 vCPUs (AMD EPYC).", "RPBE relaxation of an element's crystal in our DFT code, 2 runs (1 atoms): 9 s each on 8 vCPUs (AMD EPYC)."]}